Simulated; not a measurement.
{"formula": "Rb2BaHgCl6", "space_group": "P2_1/c", "property": "Bader charges", "method": {"name": "r²SCAN+rVV10, with Bader's analysis of the density", "program": "our DFT code", "known_error": "In our tests on over 100 crystals, our DFT code's and VASP's mean charges of an element differed by 0.01 e in the median, and by about 0.3 e at most, in perchlorates, where our DFT code's match a calculation with all the electrons."}, "notes": ["A Bader charge is not an oxidation state: in a salt it's usually smaller, and in an alloy it also counts how the atoms share the space.", "Our own script averages the atoms' charges, and gives any maximum of the density on a bond between two like atoms of a non-metal or metalloid to those atoms.", "The values leave out spin–orbit coupling.", "The remaining notes are on the crystal's structure and ground state.", "The gap of a halide in r²SCAN+rVV10 is typically 25 to 35% too narrow, by our tests."], "values": {"mean_charges_e": {"Rb": 0.87, "Ba": 1.59, "Hg": 0.98, "Cl": -0.72}, "mean_basin_volumes_Å3": {"Rb": 28.6, "Ba": 27.0, "Hg": 19.7, "Cl": 35.3}}, "structure": {"cell": {"a": 7.419, "b": 7.971, "c": 12.985, "beta": 123.65}, "sites": [["Rb", "4e", 0.2826, 0.0805, 0.7531], ["Ba", "2a", 0, 0, 0], ["Hg", "2d", 0.5, 0, 0.5], ["Cl", "4e", 0.1608, 0.0302, 0.2688], ["Cl", "4e", 0.2566, 0.68, 0.0525], ["Cl", "4e", 0.3849, 0.2084, 0.0569]], "relaxed_in": "r²SCAN+rVV10", "starting_structure": "a calculated one from the Alexandria database"}, "ground_state": {"method": "r²SCAN+rVV10", "program": "our DFT code", "energy_above_hull_meV_per_atom": 69, "magnetic_order": "none"}, "run_times": {"this_property": ["Our DFT code, r²SCAN+rVV10 single point with Bader charges (20 atoms, 72 k-points): 20 s on 16 vCPUs (Intel Xeon)."]}}